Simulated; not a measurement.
{"formula": "WMo2Te2Se4", "space_group": "P3m1", "property": "band gap", "method": {"name": "HSE06, without phonons or spin–orbit coupling, but for the values that name the coupling", "program": "dft", "known_error": "In our tests on 27 semiconductors to which it gave under 1 eV, HSE06 missed the measured gap by 0.2 eV on average."}, "notes": ["The change that spin–orbit coupling makes to the gap is from HSE06 made self-consistent with it.", "In our tests on 16 gaps under 4 eV, HSE06 with the coupling was 0.2 eV narrower than measured on average, and it can be 1 eV narrower in an ionic crystal."], "structure": {"cell": {"a": 3.375, "c": 20.874}, "sites": [["W", "1a", 0, 0, 0], ["Mo", "1a", 0, 0, 0.3411], ["Mo", "1b", "1/3", "2/3", 0.67], ["Te", "1a", 0, 0, 0.5809], ["Te", "1a", 0, 0, 0.759], ["Se", "1b", "1/3", "2/3", 0.0785], ["Se", "1b", "1/3", "2/3", 0.2628], ["Se", "1b", "1/3", "2/3", 0.4194], ["Se", "1b", "1/3", "2/3", 0.9214]], "relaxed_in": "r²SCAN+rVV10", "starting_structure": "a calculated one from the Alexandria database"}, "values": {"band_gap_eV": 0.88, "gap_type": "indirect", "valence_top_at": "L", "conduction_bottom_at": "K", "least_direct_gap_eV": 0.97, "least_direct_gap_at": "H", "band_gap_with_spin_orbit_eV": 0.79, "gap_type_with_spin_orbit": "direct, or nearly so", "least_direct_gap_with_spin_orbit_eV": 0.79}, "ground_state": {"method": "r²SCAN+rVV10", "program": "dft", "energy_above_hull_meV_per_atom": 39, "band_gap_eV": 0.63, "band_gap_with_spin_orbit_eV": 0.57, "magnetic_order": "none"}, "run_times": {"this_property": ["HSE06 single point with band energies, 2 runs (9 atoms): 23 s (25 k-points, bands at 3 k-points) and 64 s (144 k-points, bands at 4 k-points) on 16 vCPUs (AMD EPYC).", "HSE06 single point (9 atoms, 144 k-points): 33 s on 16 vCPUs (AMD EPYC).", "HSE06+SOC single point with band energies (9 atoms, 25 k-points, bands at 3 k-points): 2.8 min on 16 vCPUs (AMD EPYC).", "Together these used 77 vCPU-minutes."]}}